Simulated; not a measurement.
{"formula": "AlAs", "space_group": "F-43m", "property": "a dopant's or impurity's charge states, levels and formation energy", "of": {"defect": "interstitial Si"}, "series": ["Guests between the atoms in AlAs (F-43m)", "Si between the atoms in different crystals"], "results": {"r²SCAN": {"method": {"name": "r²SCAN supercell at one k-point, searched from several starting structures in PBEsol, with more supplied afterwards, corrected for its size, and set against HSE06's band edges, with the energies of the states that are stable or nearly so from a larger supercell of 128 atoms", "program": "VASP 6.6.1 for the supercells and the alignment of the band edges, and our DFT code for the host's permittivities, gap in HSE06 and competing phases, with our own scripts for the search, the relaxations and the size correction", "known_error": "As it's run here, against 10 measured levels of interstitials (all in Si or Ge), this method was 0.08 eV off on average, or 7% of the gap (18% at worst), where guessing mid-gap is 27% off. Any that it didn't find in the gap (2) count as at its edge. That passed our mark. The tests of the method as it's run here weren't blind: the calculation, and our rules for which values count, were refined after results on those cases had been seen, though nothing was fitted to them. Formation energies were checked only for 8 interstitial 3d metals in Si, and were 0.43 eV (16%) from measured ones on average, and mostly too low.", "formation_energies": "They are VASP's, all lowered by 0.01 eV, which is our DFT code's difference from it on single points at a charge of +2, each with its own elements. That is because VASP's PAW files here are lighter."}, "values": {"host_band_gap_in_HSE06_eV": 2.09, "stable_charges": [4, 2, 1, 0, -2], "transition_levels": [{"charges": "+4/+2", "above_valence_band_eV": 0.11, "below_conduction_band_eV": 1.97}, {"charges": "+2/+1", "above_valence_band_eV": 1.25, "below_conduction_band_eV": 0.84}, {"charges": "+1/0", "above_valence_band_eV": 1.34, "below_conduction_band_eV": 0.75}, {"charges": "0/-2", "above_valence_band_eV": 1.83, "below_conduction_band_eV": 0.26}], "formation_energy_with_fermi_level_at_valence_band_top_eV": {"+4": 1.6, "+3": 2.08, "+2": 1.83, "+1": 3.08, "0": 4.42, "-1": 6.4, "-2": 8.08}, "formation_energy_with_fermi_level_in_mid_gap_eV": 3.92, "growth_for_these_energies": {"favours_the_defect": "most", "chemical_potentials_from_elements_at_0_K_eV": {"Si": 0.0}, "in_equilibrium_with": ["elemental Si"]}, "unpaired_electrons": {"+4": 0, "+2": 0, "+1": 1, "0": 0, "-2": 0}, "capture_of_a_carrier": {"charge_before": 1, "captures": "hole", "zero_phonon_line_eV": 1.25, "relaxation_energy_eV": 0.36, "mean_phonon_energy_meV": 29, "huang_rhys_factor": 12.4, "classical_barrier_to_nonradiative_capture_eV": 0.55, "emission_peak_if_radiative_eV": 0.89, "emission_width_at_300_K_eV": 0.34}}, "bader_charges": {"method": "Bader's partition of r²SCAN's density in our DFT code, on VASP's structures and spins, in units of e. They are usually much smaller than formal charges.", "by_the_cell's_charge": {"+4": {"guest": 1.15, "nearest_neighbours": [{"element": "As", "count": 4, "mean_charge": -1.71, "in_the_perfect_crystal": -2.11}]}, "+2": {"guest": 0.06, "nearest_neighbours": [{"element": "Al", "count": 4, "mean_charge": 2.09, "in_the_perfect_crystal": 2.11}, {"element": "As", "count": 6, "mean_charge": -1.89, "in_the_perfect_crystal": -2.11}]}, "+1": {"guest": -0.33, "nearest_neighbours": [{"element": "Al", "count": 4, "mean_charge": 2.09, "in_the_perfect_crystal": 2.11}, {"element": "As", "count": 6, "mean_charge": -1.93, "in_the_perfect_crystal": -2.11}]}, "0": {"guest": -0.53, "nearest_neighbours": [{"element": "Al", "count": 3, "mean_charge": 2.08, "in_the_perfect_crystal": 2.11}, {"element": "As", "count": 2, "mean_charge": -1.86, "in_the_perfect_crystal": -2.11}]}, "−2": {"guest": -2.44, "nearest_neighbours": [{"element": "Al", "count": 4, "mean_charge": 2.06, "in_the_perfect_crystal": 2.11}]}}}, "second_code": {"method": "Our DFT code repeated the stable states in r²SCAN as single points on VASP's structures and spins, with its own PAW files and its own energies of the elements. It then searched each for a lower electronic state, with the spin free and the atoms held. The structures, the band edges, any change in a larger supercell and any hydrogen-like estimate are taken from the first calculation, so those aren't checked.", "levels_above_valence_band": {"(+4/+2)": {"VASP_eV": 0.11, "dft_eV": 0.14, "difference_as_percent_of_the_gap": 1.1}, "(+2/+1)": {"VASP_eV": 1.25, "dft_eV": 1.26, "difference_as_percent_of_the_gap": 0.4}, "(+1/0)": {"VASP_eV": 1.34, "dft_eV": 1.34, "difference_as_percent_of_the_gap": -0.2}, "(0/−2)": {"VASP_eV": 1.83, "dft_eV": 1.83, "difference_as_percent_of_the_gap": 0.1}}, "formation_energy_from_the_elements_in_mid_gap": {"VASP_eV": 3.92, "dft_eV": 3.92, "difference_as_percent": -0.2}, "search_by_charge": {"+4": "It found no state more than 0.05 eV lower.", "+2": "It found no state more than 0.05 eV lower.", "+1": "It found no state more than 0.05 eV lower.", "0": "It found no state more than 0.05 eV lower.", "−2": "It found no state more than 0.05 eV lower."}}, "g0w0": {"method": "Our DFT code ran G₀W₀ from r²SCAN, without spin–orbit coupling, on the host's own cell, with a k-mesh of 4×4×4, and on the defect's closed shells, with the supercell's 54 sites and one k-point. A closed shell's quasiparticle gives the level with the atoms held, and our own code corrects that for the cell's size, taking its charge as a point. VASP's energy of the relaxation that follows is added where an electron leaves, and subtracted where one arrives. A level that takes several electrons at once is the mean of its steps. These levels weren't converged in the cell's size or checked against measurements, and a d or f level can depend strongly on the functional from which G₀W₀ starts.", "host's_gap_eV": 2.4, "levels": {"(+2/+1)": {"r²SCAN's_level_as_percent_of_HSE06's_gap": 60, "G₀W₀'s_level_above_its_valence_band_eV": 1.4, "as_percent_of_its_gap": 59, "steps": [{"from_charge": 2, "to_charge": 1, "G₀W₀'s_level_with_the_atoms_held_eV": 1.56, "r²SCAN's_relaxation_energy_eV": 0.27, "change_in_a_larger_supercell_eV": 0.12}]}, "(+1/0)": {"r²SCAN's_level_as_percent_of_HSE06's_gap": 64, "G₀W₀'s_level_above_its_valence_band_eV": 1.47, "as_percent_of_its_gap": 61, "steps": [{"from_charge": 0, "to_charge": 1, "G₀W₀'s_level_with_the_atoms_held_eV": 1.02, "r²SCAN's_relaxation_energy_eV": 0.46, "change_in_a_larger_supercell_eV": -0.01}]}, "(0/−2)": {"r²SCAN's_level_as_percent_of_HSE06's_gap": 88, "G₀W₀'s_level_above_its_valence_band_eV": 2.02, "as_percent_of_its_gap": 84, "steps": [{"from_charge": 0, "to_charge": -1, "G₀W₀'s_level_with_the_atoms_held_eV": 2.79, "r²SCAN's_relaxation_energy_eV": 0.52, "change_in_a_larger_supercell_eV": -0.1}, {"from_charge": -2, "to_charge": -1, "G₀W₀'s_level_with_the_atoms_held_eV": 1.42, "r²SCAN's_relaxation_energy_eV": 0.28, "doubt": "Relaxed from its copy nearest the initial structure, the final state lies 0.53 eV higher in this supercell, so the relaxation energy is unsure by at least that difference.", "change_in_a_larger_supercell_eV": 0.17}]}}}}, "HSE06": {"method": {"name": "HSE06 supercell at one k-point, with the atoms relaxed from where r²SCAN left them after a search in PBEsol, and from the structures that were supplied afterwards, and corrected for its size, with r²SCAN's changes of energy in a larger supercell of 128 atoms", "program": "Our DFT code, after the semilocal runs in VASP 6.6.1, with our own scripts for the search, the relaxations and the size correction", "known_error": "As it's run here, against 9 measured levels of interstitials (all in Si or Ge), this method was 0.13 eV off on average, or 12% of the gap (28% at worst), where guessing mid-gap is 26% off. Any that it didn't find in the gap (2) count as at its edge. That missed our pass mark, since it lacked over a fifth of the levels. It gave no value for 1 more. The tests of the method as it's run here weren't blind: the calculation, and our rules for which values count, were refined after results on those cases had been seen, though nothing was fitted to them."}, "values": {"host_band_gap_eV": 2.09, "stable_charges": [4, 2, 0, -2], "further_charges_may_be_stable": true, "transition_levels": [{"charges": "+4/+2", "above_valence_band_eV": 0.13, "below_conduction_band_eV": 1.96}, {"charges": "+2/0", "above_valence_band_eV": 1.27, "below_conduction_band_eV": 0.82}, {"charges": "0/-2", "above_valence_band_eV": 1.81, "below_conduction_band_eV": 0.28}]}}, "DD-RSH-CAM": {"method": {"name": "DD-RSH-CAM supercell at one k-point, with the atoms relaxed from where r²SCAN left them after a search in PBEsol, and from the structures that were supplied afterwards, and corrected for its size, with r²SCAN's changes of energy in a larger supercell of 128 atoms", "program": "Our DFT code, after the semilocal runs in VASP 6.6.1, with our own scripts for the search, the relaxations and the size correction", "known_error": "As it's run here, against 9 measured levels of interstitials (all in Si or Ge), this method was 0.23 eV off on average, or 20% of the gap (54% at worst), and mostly too high, where guessing mid-gap is 26% off. Any that it didn't find in the gap (2) count as at its edge. That missed our pass mark, since it lacked over a fifth of the levels. It gave no value for 1 more. The tests of the method as it's run here weren't blind: the calculation, and our rules for which values count, were refined after results on those cases had been seen, though nothing was fitted to them."}, "values": {"host_band_gap_eV": 2.23, "stable_charges": [4, 2, 1, 0, -2], "transition_levels": [{"charges": "+4/+2", "above_valence_band_eV": 0.19, "below_conduction_band_eV": 2.04}, {"charges": "+2/+1", "above_valence_band_eV": 1.37, "below_conduction_band_eV": 0.86}, {"charges": "+1/0", "above_valence_band_eV": 1.4, "below_conduction_band_eV": 0.84}, {"charges": "0/-2", "above_valence_band_eV": 1.91, "below_conduction_band_eV": 0.32}], "capture_of_a_carrier": {"charge_before": 1, "captures": "hole", "zero_phonon_line_eV": 1.37, "relaxation_energy_eV": 0.35, "mean_phonon_energy_meV": 31, "huang_rhys_factor": 11.3, "classical_barrier_to_nonradiative_capture_eV": 0.73, "emission_peak_if_radiative_eV": 1.02, "emission_width_at_300_K_eV": 0.34}}}}, "agreement": "The functionals r²SCAN, HSE06 and DD-RSH-CAM agree that this defect can turn positive (a donor level) or negative (an acceptor level), but not on its charges: in r²SCAN and DD-RSH-CAM it is stable at a charge of +4, +2, +1, 0 and −2; in HSE06 at +4, +2, 0 and −2. A level counts here however deep it is, and needn't dope the crystal. Further charges may be stable in HSE06. Of the levels that can be compared, (+4/+2) differs most: r²SCAN, HSE06 and DD-RSH-CAM put it 5%, 6% and 9% of the way up their gaps, and differ by 4% of the gap. These results aren't independent: they share the structures that were supplied, the hybrids otherwise start from r²SCAN's structures and spins, or from each other's, and try no other charge, and r²SCAN takes HSE06's band edges.", "formation_energy_from_the_elements_in_mid_gap": {"about": "The guest comes from its element at 0 K, and any atom that it replaces returns to its own, so no compound limits their chemical potentials. The Fermi level is in the middle of HSE06's gap, and each method has its own lowest charge there. The elements have r²SCAN's structures and magnetic orders in each method, but for weak moments and moves worth under 0.05 eV, and any change that r²SCAN found in a larger supercell is added in each. Unless it's noted otherwise, the r²SCAN and rev-vdW-DF2 values are VASP's, shifted by our DFT code's difference from it on single points in r²SCAN. The HSE06 value comes from the same code and supercells as its levels, with no dispersion forces. The rev-vdW-DF2 value comes from single points in VASP on r²SCAN's structures and spins, at each charge within 0.5 eV of the lowest in r²SCAN. HSE06's and rev-vdW-DF2's formation energies haven't been checked against measurements.", "r²SCAN": {"program": "VASP, shifted towards our DFT code", "charge": 2, "energy_eV": 3.92}, "HSE06": {"program": "our DFT code", "charge": 2, "energy_eV": 3.88, "by_charge_with_fermi_level_at_valence_band_top_eV": {"+4": 1.52, "+2": 1.79, "0": 4.33, "−2": 7.94}}, "rev-vdW-DF2": {"program": "VASP, shifted towards our DFT code", "charge": 2, "energy_eV": 3.45}, "agreement": {"on_the_sign": "they agree", "spread_eV": 0.47, "spread_as_percent_of_the_mean_size": 13}}, "explaining_quantities": {"about": "These are for the first supercell, and the charges that came out stable, except those whose energy is only an estimate. Each functional relaxes from the last one's structure, and stops once it's predicted to gain under 8 meV more (16 in r²SCAN, after its first step), so distances may be a few hundredths of an Å off its own minimum, or still the last one's. One k-point can split bonds that should be equal, by as much as 6% for a soft centre in a narrow gap, and so a splitting of that size doesn't show a real distortion. A guest's move off its site may be false too. Orbitals are Kohn–Sham ones at the supercell's one k-point, which misses the band edges, and count from that functional's own valence-band top with no correction for the cell's charge, so they aren't transition levels. The nearest atoms needn't all be bonded.", "host_band_edges_on_r²SCAN's_structure_with_the_mean_potentials_aligned": {"r²SCAN": {"valence_band_top_eV": 0.0, "conduction_band_bottom_eV": 1.81}, "HSE06": {"valence_band_top_eV": -0.24, "conduction_band_bottom_eV": 1.85}}, "host_static_permittivity_in_r²SCAN_principal_values": [10.2, 10.2, 10.2], "r²SCAN": {"moments_and_shares": "within VASP's atomic spheres", "by_charge": {"+4": {"nearest_atoms_Å": {"As": [2.37, 2.37, 2.45, 2.46]}, "largest_move_of_a_host_atom_Å": 2.92, "the_cell's_moment_μB": 0, "highest_filled_orbital": {"eV": -0.22, "percent_on_the_guest": 0}, "lowest_empty_orbital": {"eV": 1.15, "percent_on_the_guest": 7}}, "+2": {"nearest_atoms_Å": {"Al": [2.6, 2.62, 2.63, 2.64], "As": [2.77, 2.83, 2.83, 2.87, 2.87, 2.92]}, "largest_move_of_a_host_atom_Å": 0.2, "the_cell's_moment_μB": 0, "highest_filled_orbital": {"eV": -0.2, "percent_on_the_guest": 0}, "lowest_empty_orbital": {"eV": 1.58, "percent_on_the_guest": 31}}, "+1": {"nearest_atoms_Å": {"Al": [2.49, 2.53, 2.61, 2.63], "As": [2.72, 2.8, 2.87, 2.89, 3.02, 3.03]}, "largest_move_of_a_host_atom_Å": 0.19, "the_cell's_moment_μB": 1, "moment_on_the_guest_μB": 0.16, "highest_filled_orbital": {"eV": 1.1, "percent_on_the_guest": 31}, "lowest_empty_orbital": {"eV": 1.71, "percent_on_the_guest": 30}}, "0": {"nearest_atoms_Å": {"Al": [2.3, 2.63, 2.78], "As": [2.36, 2.63]}, "largest_move_of_a_host_atom_Å": 0.73, "the_cell's_moment_μB": 0, "highest_filled_orbital": {"eV": 0.94, "percent_on_the_guest": 27}, "lowest_empty_orbital": {"eV": 2.17, "percent_on_the_guest": 26}}, "-2": {"nearest_atoms_Å": {"Al": [2.39, 2.39, 2.41, 2.41]}, "largest_move_of_a_host_atom_Å": 4.22, "the_cell's_moment_μB": 0, "highest_filled_orbital": {"eV": 0.72, "percent_on_the_guest": 0}, "lowest_empty_orbital": {"eV": 2.36, "percent_on_the_guest": 0}}}}, "HSE06": {"moments_and_shares": "Hirshfeld's and Voronoi's, in our DFT code", "by_charge": {"+4": {"nearest_atoms_Å": {"As": [2.37, 2.37, 2.44, 2.45]}, "largest_move_of_a_host_atom_Å": 2.92, "the_cell's_moment_μB": 0, "highest_filled_orbital": {"eV": -0.27, "percent_on_the_guest": 0}, "lowest_empty_orbital": {"eV": 1.5, "percent_on_the_guest": 4}}, "+2": {"nearest_atoms_Å": {"Al": [2.62, 2.64, 2.65, 2.66], "As": [2.76, 2.81, 2.81, 2.85, 2.85, 2.89]}, "largest_move_of_a_host_atom_Å": 0.22, "the_cell's_moment_μB": 0, "highest_filled_orbital": {"eV": -0.25, "percent_on_the_guest": 1}, "lowest_empty_orbital": {"eV": 2.0, "percent_on_the_guest": 22}}, "0": {"nearest_atoms_Å": {"Al": [2.3, 2.64, 2.79], "As": [2.36, 2.63]}, "largest_move_of_a_host_atom_Å": 0.73, "the_cell's_moment_μB": 0, "highest_filled_orbital": {"eV": 0.94, "percent_on_the_guest": 23}, "lowest_empty_orbital": {"eV": 2.56, "percent_on_the_guest": 16}}, "-2": {"nearest_atoms_Å": {"Al": [2.39, 2.39, 2.41, 2.41]}, "largest_move_of_a_host_atom_Å": 4.22, "the_cell's_moment_μB": 0, "highest_filled_orbital": {"eV": 0.7, "percent_on_the_guest": 0}, "lowest_empty_orbital": {"eV": 2.67, "percent_on_the_guest": 1}}}}, "DD-RSH-CAM": {"moments_and_shares": "Hirshfeld's and Voronoi's, in our DFT code", "by_charge": {"+4": {"nearest_atoms_Å": {"As": [2.37, 2.37, 2.44, 2.45]}, "largest_move_of_a_host_atom_Å": 2.92, "the_cell's_moment_μB": 0, "highest_filled_orbital": {"eV": -0.28, "percent_on_the_guest": 0}, "lowest_empty_orbital": {"eV": 1.62, "percent_on_the_guest": 4}}, "+2": {"nearest_atoms_Å": {"Al": [2.62, 2.64, 2.65, 2.66], "As": [2.76, 2.8, 2.81, 2.84, 2.84, 2.89]}, "largest_move_of_a_host_atom_Å": 0.22, "the_cell's_moment_μB": 0, "highest_filled_orbital": {"eV": -0.25, "percent_on_the_guest": 1}, "lowest_empty_orbital": {"eV": 2.17, "percent_on_the_guest": 22}}, "+1": {"nearest_atoms_Å": {"Al": [2.5, 2.55, 2.64, 2.66], "As": [2.69, 2.78, 2.86, 2.88, 3.0, 3.02]}, "largest_move_of_a_host_atom_Å": 0.18, "the_cell's_moment_μB": 1, "moment_on_the_guest_μB": 0.27, "highest_filled_orbital": {"eV": 1.2, "percent_on_the_guest": 25}, "lowest_empty_orbital": {"eV": 2.23, "percent_on_the_guest": 22}}, "0": {"nearest_atoms_Å": {"Al": [2.3, 2.65, 2.79], "As": [2.36, 2.63]}, "largest_move_of_a_host_atom_Å": 0.72, "the_cell's_moment_μB": 0, "highest_filled_orbital": {"eV": 0.96, "percent_on_the_guest": 22}, "lowest_empty_orbital": {"eV": 2.72, "percent_on_the_guest": 15}}, "-2": {"nearest_atoms_Å": {"Al": [2.39, 2.39, 2.41, 2.41]}, "largest_move_of_a_host_atom_Å": 4.22, "the_cell's_moment_μB": 0, "highest_filled_orbital": {"eV": 0.7, "percent_on_the_guest": 0}, "lowest_empty_orbital": {"eV": 2.82, "percent_on_the_guest": 1}}}}}, "structure": {"host": {"relaxed_in": "r²SCAN", "relaxed_by": "our DFT code", "cell": {"a": 5.679}, "sites": [["Al", "4a", 0, 0, 0], ["As", "4c", 0.25, 0.25, 0.25]], "starting_structure": "a measured one from the Crystallography Open Database"}, "defect_in_r²SCAN": {"supercell_vectors_Å": [[-8.518, 0.0, 8.518], [0.0, 8.518, 8.518], [-8.518, 8.518, 0.0]], "the_16_nearest_atoms_from_the_guest_by_charge_Å": {"+4": [["As", 1.29, -1.4, -1.41], ["As", 1.29, 1.41, 1.41], ["As", -1.49, -1.38, 1.36], ["As", -1.53, 1.35, -1.37], ["Al", -3.06, -0.02, 0.0], ["Al", 2.73, -0.05, 2.82], ["Al", 2.72, -2.84, 0.04], ["Al", 2.74, 2.83, -0.05], ["Al", 2.73, 0.04, -2.84], ["Al", -0.14, -2.84, -2.86], ["Al", -0.13, 2.86, 2.85], ["Al", -0.08, 2.91, -2.92], ["Al", -0.05, -2.94, 2.93], ["Al", -2.96, 0.05, 2.98], ["Al", -2.97, -2.99, -0.06], ["Al", -2.98, 3.0, 0.03]], "+2": [["Al", 1.46, -1.52, -1.52], ["Al", 1.45, 1.54, 1.55], ["Al", -1.57, -1.47, 1.51], ["Al", -1.57, 1.51, -1.48], ["As", 2.77, 0.01, 0.0], ["As", -0.06, -2.83, 0.01], ["As", -0.05, 0.01, -2.83], ["As", -0.06, 2.87, 0.02], ["As", -0.07, 0.02, 2.87], ["As", -2.92, 0.02, 0.03], ["Al", 4.21, -1.43, 1.46], ["Al", 4.21, 1.47, -1.44], ["Al", 1.39, -4.26, 1.46], ["Al", 1.38, 1.47, -4.27], ["Al", 1.38, -1.42, 4.29], ["Al", 1.38, 4.3, -1.43]], "+1": [["Al", -1.57, 1.32, -1.41], ["Al", 1.57, 1.32, 1.48], ["Al", 1.57, -1.54, -1.41], ["Al", -1.54, -1.53, 1.49], ["As", 0.01, 2.72, 0.04], ["As", 0.04, -0.08, -2.8], ["As", -0.01, -0.08, 2.87], ["As", 0.01, -2.89, 0.03], ["As", -3.01, -0.1, 0.06], ["As", 3.03, -0.1, 0.02], ["Al", 1.45, 4.13, -1.41], ["Al", -1.43, 4.13, 1.49], ["Al", 1.45, 1.35, -4.22], ["Al", -1.41, -1.54, -4.21], ["Al", -1.43, 1.35, 4.3], ["Al", -1.42, -4.33, -1.4]], "0": [["Al", 0.43, 1.32, 1.84], ["As", 2.23, -0.5, -0.59], ["Al", -1.94, 0.87, -1.56], ["As", -0.68, 2.54, -0.14], ["Al", 0.74, -1.9, -1.89], ["Al", -2.05, -1.68, 1.21], ["As", -0.93, -0.34, 2.98], ["As", -0.68, -3.15, -0.25], ["As", -0.7, -0.44, -3.25], ["As", -3.57, -0.36, -0.18], ["Al", 3.47, -1.75, 1.14], ["Al", 3.52, 1.16, -1.73], ["Al", 0.73, 3.92, -1.6], ["As", 2.26, 2.52, 2.72], ["As", 2.06, 2.53, -3.12], ["As", 2.04, -3.11, 2.6]], "-2": [["Al", 1.41, 1.37, -1.35], ["Al", -1.36, 1.37, 1.41], ["Al", -1.4, -1.35, -1.41], ["Al", 1.4, -1.36, 1.4], ["As", -2.77, -2.9, 0.02], ["As", 0.07, 2.91, -2.76], ["As", 0.03, -2.9, -2.77], ["As", -2.77, 2.91, 0.07], ["As", 2.86, 0.0, -2.82], ["As", -2.82, 0.0, 2.86], ["As", 0.02, 2.83, 2.86], ["As", 2.87, 2.83, 0.03], ["As", 0.05, -2.84, 2.86], ["As", 2.86, -2.84, 0.05], ["As", 2.89, -0.02, 2.89], ["As", -3.68, -0.39, -1.94]]}}}, "notes": {"on all the methods": ["Charges from +4 to −2 were calculated, in a supercell of 54 atoms whose images lie 12.0 Å apart. There, at one mean-value k-point, away from Γ, VASP relaxed 145 defect structures with PBEsol, and then, with r²SCAN, the best at each charge that the defect held. A relaxation stops, often at its first step in the second functional, once it is predicted to gain under 4 meV more in the first or 8 meV in the second (16 after its first step), and that gain is counted. One that runs out of steps may have up to 50 meV left. The size correction (after Kumagai and Oba) uses a static permittivity of 10.3. Of the structures in PBEsol, 84 began from random places, at charges of +4, +3, +2, +1, 0, −1 and −2, and 15 of these came to no usable end. Where PBEsol left other forms near the best there, the lowest few were relaxed in r²SCAN too. Last, eleven in PBEsol began from the best structure of a nearby charge. That stage, with its finds carried to nearby charges, lowered the first supercell's own state by 0.12 eV at 0 and 0.18 eV at −1. Since the first supercell's size can decide between close structures, three more of them, at charges of 0 and −2, were relaxed in r²SCAN in a larger one too. No clearly lower state came of that. After all that, one more structure was supplied, since other runs of ours suggested a lower state or a further stable charge. At −2 there was one that we had reached by relaxations, at this charge or others, from a starting structure with the guest in a host atom's place and that atom beside it. That one was relaxed in r²SCAN in the first supercell and, if it was sound there, in the larger one, which decides. That lowered r²SCAN's own state by 0.41 eV at −2. Each form that we had reached so was also tried in PBEsol at any nearby charge where it seemed promising, and only the best were supplied.", "But for what was supplied, only its likeliest places and some random ones were calculated, so a lower one may have been missed.", "A guest that takes a host atom's site, and leaves that atom between the others, can count as this defect too, but the search often misses such forms. The values aren't compared with those of the two as separate defects, which may cost less.", "At a charge of +4 it has in effect taken one Al's site in the first supercell, so the atom without a site is the host's.", "At a charge of −2 it has in effect taken one As's site in the first supercell, so the atom without a site is the host's.", "Only the nearest neighbours are listed, so longer bonds may be left out.", "Every value leaves out spin–orbit coupling, which in r²SCAN narrows the host's gap by 0.09 eV (5%).", "The host was relaxed with its symmetry kept. On a coarser k-mesh that both codes took, VASP's gap with the supercell's PAW files differs from our DFT code's in HSE06 by +0.011 eV (+0.5%), and in DD-RSH-CAM by +0.055 eV (+2.5%). The conduction-band bottom is set by our DFT code's gap, so depths below it from VASP's cells would change by as much against VASP's own.", "DD-RSH-CAM's share of exact exchange comes from the electronic permittivity in r²SCAN, and wasn't made self-consistent. Fitted to the screening in the random-phase approximation on r²SCAN's bands, its inverse range is 1.19 Å⁻¹.", "The search can still miss a lower structure. In 91 settled defects of a random sample, twelve further random starting structures at each charge that they held lowered the least energy at some Fermi level by over 0.1 eV in 11, in r²SCAN's first supercell. The median of those falls was 0.4 eV (17% of the gap), and the largest 1.9 eV. Counting unstable charges too, 27 of 424 states fell by over 0.1 eV. This record's values include no such further random structures.", "At a charge of 0 and −1, the stage with random starts replaced the search's earlier state, for a gain of under 0.5 eV. That earlier state may not have gone on to any larger supercell or hybrid, where it could be the lower. ", "To scale any error here, 0.1 eV is 4.8% of this crystal's gap in HSE06. The tests and other runs of ours that the methods' notes cite mostly used earlier builds of the programs."], "on r²SCAN": ["Aligned by the mean electrostatic potential, HSE06's valence-band top lies 0.24 eV below r²SCAN's, and its conduction-band bottom 0.05 eV above r²SCAN's, whose gap is 1.81 eV with the supercell's settings. Unless it is said below, a deep level stays put while those edges move, so its depth changes by that edge's shift.", "With r²SCAN, VASP also relaxed the states that are stable or nearly so in a larger supercell, of 128 atoms whose images lie 16.1 Å apart, and corrected them likewise. That changed their energies by −0.04 eV at +4, +0.06 eV at +3, −0.05 eV at +2, +0.07 eV at +1, +0.06 eV at 0, −0.03 eV at −1 and +0.14 eV at −2. The results include those changes, while the structures and the relaxation that follows a capture are the first cell's. Any other charge takes the change of the nearest one that was repeated. Counting from the valence-band top, the first cell alone gave (+4/+2) at 0.12 eV; (+2/+1) at 1.13 eV; (+1/0) at 1.35 eV; (0/−2) at 1.79 eV. A still larger cell might move (+2/+1) by up to as much again, either way.", "The level (+4/+2) takes more than one electron at once (negative U), and there the charge +3 lies 0.36 eV higher. The level (0/−2) takes more than one electron at once (negative U), and there the charge −1 lies 0.14 eV higher.", "At a charge of +2, it has 4 Al at 2.60 to 2.64 Å and 6 As at 2.77 to 2.92 Å. At a charge of +1, with one unpaired electron and 39% of the atoms' spin on one Si, it has 4 Al at 2.49 to 2.63 Å and 6 As at 2.72 to 3.03 Å. At a charge of +4, it has 4 As at 2.37 to 2.46 Å, and one Al atom has moved 2.9 Å away from it. At a charge of 0, it has 3 Al at 2.30 to 2.78 Å and 2 As at 2.36 to 2.63 Å, and one Al atom has moved 0.7 Å away from it. At a charge of −2, it has 4 Al at 2.40 Å, and one As atom has moved 4.2 Å away from it, and two As have formed a bond of 2.47 Å.", "At a charge of +1 the defect can capture a hole from the valence-band top, which frees 1.25 eV. The atoms then move, by 3.5 amu^½ Å in mass-weighted distance, and give 0.36 eV to phonons, so the emission peaks at 0.89 eV. Of that relaxation, 0.06 eV is the correction for the cell's size, mostly for the ions' polarisation beyond it. The motion and its forces are only those within the cell. By the forces that set off that motion, the phonons' mean energy is 29 meV, and so the Huang–Rhys factor is 12. That makes the band 0.24 eV wide at half its height in the cold, and 0.34 eV at 300 K. The two states' parabolas cross 0.55 eV up, which is the classical barrier to capture without light. Any error in HSE06's gap passes into these energies. Stiff modes rule the phonons' mean energy, so the Huang–Rhys factor is a lower bound. In our tests of an earlier version of this method in GaN, emission peaks were 0.15 to 0.9 eV too low, or 4 to 26% of its gap.", "That near the valence-band top, and at so high a charge, (+4/+2) may not lie in the gap at all, given the error of the correction for the cell's size. That near the conduction-band bottom, and at so high a charge, (0/−2) may not lie in the gap at all, given the error of the correction for the cell's size.", "The size correction reaches 3.1 eV in the first supercell, so the energy at a charge of +4 and +3 is less sure. The level (+4/+2) lies inside r²SCAN's own valence band, and would leave the gap if it moved with that edge to HSE06's. The charge +1 is stable by only 0.05 eV, which is within this method's error, so it may not be stable at all.", "The chemical potentials rest on energies at 0 K in r²SCAN, by our DFT code, of the elements, the host and any competing phases, each relaxed within its symmetry and searched for lower magnetic states in small cells. Those phases were picked from lists of known and predicted crystals by earlier calculations and learned potentials' estimates, so one may have been missed. Unmeasured cells that seem to be only the host with a little of the guest weren't counted."], "on HSE06": ["Our DFT code then relaxed the perfect cell and nine of the defect's structures in HSE06, on the same lattice. The perfect cell's atoms hardly moved. The valence-band top is the perfect cell's highest level, moved by HSE06's step from its k-point to the true top, and the gap of 2.1 eV is HSE06's by our DFT code.", "At each structure's end our DFT code searched for a lower electronic state, with the net spin free. The atoms were held in that search, so it can miss a state that is lower only once they have moved. For the states that count it found none more than 0.03 eV lower.", "Last, this hybrid relaxed the defect straight from each supplied structure. At −2 that gave the state that counts, whose gain on relaxing is from there.", "With r²SCAN, VASP also relaxed the states that are stable or nearly so in a larger supercell, of 128 atoms whose images lie 16.1 Å apart, and corrected them likewise. That changed their energies by −0.04 eV at +4, +0.06 eV at +3, −0.05 eV at +2, +0.07 eV at +1, +0.06 eV at 0, −0.03 eV at −1 and +0.14 eV at −2. HSE06 wasn't run in that cell, and its energies at those charges are given the same changes. A still larger cell might move a level by up to as much again, either way. Any other charge takes the change of the nearest one that was repeated.", "As the Fermi level rises through the gap, the defect's charge goes from +4 to +2, then 0, then −2. (+4/+2) lies 0.13 eV above the valence-band top and 1.96 eV below the conduction-band bottom. It takes more than one electron at once (negative U), and there the charge +3 lies 0.34 eV higher. (+2/0) lies 1.27 eV above the valence-band top and 0.82 eV below the conduction-band bottom. It takes more than one electron at once, but there the charge +1 lies 0.00 eV higher, so near that a negative U isn't shown. (0/−2) lies 1.81 eV above the valence-band top and 0.28 eV below the conduction-band bottom. It takes more than one electron at once (negative U), and there the charge −1 lies 0.19 eV higher.", "Counting from the valence-band top, the study from r²SCAN's energies, in the same gap, has (+4/+2) at 0.11 eV; (+2/+1) at 1.25 eV; (+1/0) at 1.34 eV; (0/−2) at 1.83 eV.", "At a charge of +2, it has 4 Al at 2.62 to 2.66 Å and 6 As at 2.76 to 2.89 Å. At a charge of +4, it has 4 As at 2.37 to 2.45 Å, and one Al atom has moved 2.9 Å away from it. At a charge of 0, it has 3 Al at 2.30 to 2.79 Å and 2 As at 2.36 to 2.63 Å, and one Al atom has moved 0.7 Å away from it. At a charge of −2, it has 4 Al at 2.40 Å, and one As atom has moved 4.2 Å away from it, and two As have formed a bond of 2.47 Å.", "The defect's own relaxation in HSE06 gained 0.01 eV at +4, 0.00 eV at +3, 0.01 eV at +2, 0.01 eV at +1, 0.01 eV at 0, 0.01 eV at −1 and 0.01 eV at −2.", "The following capture's numbers are only for information, and aren't settled, since one of its two states isn't counted as stable. At a charge of 0 the defect can capture a hole from the valence-band top, which frees 1.27 eV. The atoms then move, by 8.0 amu^½ Å in mass-weighted distance, and give 0.44 eV to phonons, so the emission peaks at 0.83 eV. Of that relaxation, 0.05 eV is the correction for the cell's size, mostly for the ions' polarisation beyond it. The motion and its forces are only those within the cell. By the forces that set off that motion, the phonons' mean energy is 30 meV, and so the Huang–Rhys factor is 15. That makes the band 0.27 eV wide at half its height in the cold, and 0.37 eV at 300 K. The two states' parabolas cross 0.39 eV up, which is the classical barrier to capture without light. Any error in HSE06's gap passes into these energies. This capture is at the level (+1/0), 1.27 eV above the valence-band top and 0.82 eV below the conduction-band bottom. That isn't among the levels above, since the state at a charge of +1 misses being stable by 0.00 eV where it comes nearest. In that state, with one unpaired electron, it has 4 Al at 2.50 to 2.66 Å and 6 As at 2.69 to 3.02 Å.", "That near the valence-band top, and at so high a charge, (+4/+2) may not lie in the gap at all, given the error of the correction for the cell's size. That near the conduction-band bottom, and at so high a charge, (0/−2) may not lie in the gap at all, given the error of the correction for the cell's size."], "on DD-RSH-CAM": ["Our DFT code then relaxed the perfect cell and nine of the defect's structures in DD-RSH-CAM, on the same lattice. The perfect cell's atoms hardly moved. The valence-band top is the perfect cell's highest level, moved by DD-RSH-CAM's step from its k-point to the true top, and the gap of 2.2 eV is DD-RSH-CAM's by our DFT code. DD-RSH-CAM's share of exact exchange falls from 100% at short range to 12% at long range, which is the inverse of the crystal's electronic permittivity, and is half way between at 0.4 Å.", "At each structure's end our DFT code searched for a lower electronic state, with the net spin free. The atoms were held in that search, so it can miss a state that is lower only once they have moved. For the states that count it found none more than 0.03 eV lower.", "Last, this hybrid relaxed the defect straight from each supplied structure. At −2 that gave the state that counts, whose gain on relaxing is from there.", "With r²SCAN, VASP also relaxed the states that are stable or nearly so in a larger supercell, of 128 atoms whose images lie 16.1 Å apart, and corrected them likewise. That changed their energies by −0.04 eV at +4, +0.06 eV at +3, −0.05 eV at +2, +0.07 eV at +1, +0.06 eV at 0, −0.03 eV at −1 and +0.14 eV at −2. DD-RSH-CAM wasn't run in that cell, and its energies at those charges are given the same changes. A still larger cell might move a level by up to as much again, either way. Any other charge takes the change of the nearest one that was repeated.", "As the Fermi level rises through the gap, the defect's charge goes from +4 to +2, then +1, then 0, then −2. (+4/+2) lies 0.19 eV above the valence-band top and 2.04 eV below the conduction-band bottom. It takes more than one electron at once (negative U), and there the charge +3 lies 0.32 eV higher. (+2/+1) lies 1.37 eV above the valence-band top and 0.86 eV below the conduction-band bottom. (+1/0) lies 1.40 eV above the valence-band top and 0.84 eV below the conduction-band bottom. (0/−2) lies 1.91 eV above the valence-band top and 0.32 eV below the conduction-band bottom. It takes more than one electron at once (negative U), and there the charge −1 lies 0.18 eV higher.", "Counting from the valence-band top, the study from r²SCAN's energies, in HSE06's gap of 2.1 eV, has (+4/+2) at 0.11 eV; (+2/+1) at 1.25 eV; (+1/0) at 1.34 eV; (0/−2) at 1.83 eV. That puts (+4/+2) 1.97 eV, (+2/+1) 0.84 eV, (+1/0) 0.75 eV and (0/−2) 0.26 eV below HSE06's conduction-band bottom.", "At a charge of +2, it has 4 Al at 2.62 to 2.66 Å and 6 As at 2.76 to 2.89 Å. At a charge of +1, with one unpaired electron, it has 4 Al at 2.50 to 2.66 Å and 6 As at 2.69 to 3.02 Å. At a charge of +4, it has 4 As at 2.37 to 2.45 Å, and one Al atom has moved 2.9 Å away from it. At a charge of 0, it has 3 Al at 2.30 to 2.79 Å and 2 As at 2.36 to 2.63 Å, and one Al atom has moved 0.7 Å away from it. At a charge of −2, it has 4 Al at 2.40 Å, and one As atom has moved 4.2 Å away from it, and two As have formed a bond of 2.47 Å.", "The defect's own relaxation in DD-RSH-CAM gained 0.01 eV at +4, 0.01 eV at +3, 0.02 eV at +2, 0.01 eV at +1, 0.01 eV at 0, 0.01 eV at −1 and 0.01 eV at −2.", "At a charge of +1 the defect can capture a hole from the valence-band top, which frees 1.37 eV. The atoms then move, by 3.4 amu^½ Å in mass-weighted distance, and give 0.35 eV to phonons, so the emission peaks at 1.02 eV. Of that relaxation, 0.05 eV is the correction for the cell's size, mostly for the ions' polarisation beyond it. The motion and its forces are only those within the cell. By the forces that set off that motion, the phonons' mean energy is 31 meV, and so the Huang–Rhys factor is 11. That makes the band 0.25 eV wide at half its height in the cold, and 0.34 eV at 300 K. The two states' parabolas cross 0.73 eV up, which is the classical barrier to capture without light. Any error in DD-RSH-CAM's gap passes into these energies. Stiff modes rule the phonons' mean energy, so the Huang–Rhys factor is a lower bound. This hybrid's light, as it's calculated here, wasn't checked against measurement.", "That near the valence-band top, and at so high a charge, (+4/+2) may not lie in the gap at all, given the error of the correction for the cell's size.", "The charge +1 is stable by only 0.01 eV, which is within this method's error, so it may not be stable at all."]}, "run_times": ["HSE06 single point, with a search for lower states, in our DFT code, 2 runs (54 to 55 atoms): 133 to 174 s each on 8 vCPUs (AMD EPYC).", "HSE06 relaxation, with a search for lower states, in our DFT code, 10 runs (54 to 55 atoms): 56 to 413 s each on 8 vCPUs (AMD EPYC, Intel Xeon).", "HSE06 band edges of the host in our DFT code (2 atoms): 4 s on 16 vCPUs (AMD EPYC).", "DD-RSH-CAM single point, with a search for lower states, in our DFT code, 2 runs (54 to 55 atoms): 137 to 228 s each on 8 vCPUs (AMD EPYC, Intel Xeon).", "DD-RSH-CAM relaxation, with a search for lower states, in our DFT code, 10 runs (54 to 55 atoms): 70 to 1,677 s each on 8 vCPUs (AMD EPYC, Intel Xeon).", "DD-RSH-CAM band edges of the host in our DFT code (2 atoms): 8 s on 16 vCPUs (AMD EPYC).", "HSE06 relaxation, with a search for lower states, in our DFT code (55 atoms): 13 s on one H100.", "DD-RSH-CAM relaxation, with a search for lower states, in our DFT code (55 atoms): 17 s on one H100.", "HSE06 single point of a reference in our DFT code (2 atoms): 7 s on 8 vCPUs (AMD EPYC).", "r²SCAN single point, with a search for lower states, in our DFT code, 6 runs (54 to 55 atoms): 31 to 69 s each on 8 vCPUs (AMD EPYC, AMD EPYC 9755, Intel Xeon).", "r²SCAN single point of a reference in our DFT code (2 atoms): 2 s on 8 vCPUs (AMD EPYC).", "G₀W₀ of the host in our DFT code (2 atoms): 13 s on 16 vCPUs (Intel Xeon).", "G₀W₀ of a doped supercell in our DFT code, 3 runs (55 atoms): 34 to 85 s each on 16 vCPUs (AMD EPYC, AMD EPYC 9755, Intel Xeon)."]}